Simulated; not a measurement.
{"material": "amorphous La₆₀Al₂₁Hf₁₉ oxide", "family": "amorphous high-κ oxides", "design": {"base": "La", "second": "Al", "second_percent": 21, "third": "Hf", "third_percent": 19, "fourth": null, "fourth_percent": 0, "nitrogen": 0}, "nominal_atomic_percent": {"Al": 8.09, "Hf": 7.32, "La": 23.12, "O": 61.46}, "method": "One cell of this glass, which learned potentials quenched from the melt and DFT then relaxed. One cell's values scatter about the glass's. Springs kept the hot anions from pairing. So fast a quench leaves more disorder than a real glass has, and the composition may really crystallise or unmix. VASP then calculated the cells in r²SCAN+rVV10 at one k-point, without spin. A cell counts as relaxed if no force is over 0.15 eV/Å. A learned potential proposes how the ions follow a strain or a field, and directions in which it slides are pinned. That can leave one cell's modulus a fifth too high. The moduli are Voigt's averages, an upper bound. Neighbours are counted within 1.32 times the cation's usual distance to its three nearest anions, and their means are over the cations. The mean bond length averages each kind of bond's median. The formation energy is from the elements' crystals and molecules, whose runs had their own cutoff and k-meshes, with no correction. The electrons' responses are plain r²SCAN's. The spectrum is of independent electrons on a finer mesh, with the empty bands raised by HSE06's shift. Tauc's line is fitted where α is 30,000 to 200,000 per cm, and no gap is given where it ends well below the cells' lowest transitions. The index is at 633 nm, from ε∞ in a finite field, with that spectrum's dispersion.", "check_against_measurements": {"summary": "Against measurements on dense films and bulk glasses of oxides and oxynitrides, this method's mean error, and its root-mean-square error in a change, were: density 1% low and 5% (45 cases); Young's modulus 18% low and 21% (29 cases); index 1% high and 3% (34 cases); dielectric constant κ 3% low and 37% (76 cases); Tauc gap 13% low and 23% (31 cases, and 1 with no value). Over amorphous materials of all sorts, they were 1% high and 2% for 50 bond lengths, and 1% high and 13% for 53 coordination numbers. No formation energy or thermal conductivity was compared.", "properties": {"density": {"bar": "met", "least_change_taken_as_resolved": "12%"}, "Young's modulus": {"bar": "missed, with an error in a change of 21% (23% among films), against a bar of 11% and 64% for predicting no change", "least_change_taken_as_resolved": "26%"}, "refractive index": {"bar": "missed, with an error in a change of 4.1% among films, against a bar of 3.5% and 19% for predicting no change", "least_change_taken_as_resolved": "7%"}, "dielectric constant κ": {"bar": "missed, with an error in a change of 37% (45% among films), against a bar of 15% and 90% for predicting no change", "least_change_taken_as_resolved": "57%"}, "Tauc gap": {"bar": "missed, with an error in a change of 23%, against a bar of 9% and 39% for predicting no change", "least_change_taken_as_resolved": "26%"}, "mean bond length": {"bar": "missed, with an error in a change of 2.7% among films, against a bar of 2% and 22% for predicting no change", "least_change_taken_as_resolved": "4%"}, "mean coordination number": {"bar": "missed, with an error in a change of 13% (15% among films), against a bar of 10% and 69% for predicting no change", "least_change_taken_as_resolved": "17%"}}}, "known_limit": "In the comparison with measurements, five of nine films with much La or Zr had a calculated κ of 1.6 to 1.8 times the measured one, though two of LaLuO₃ had a third too little. So a rise in κ that comes from adding either may not be real.", "atoms_in_the_cell": {"Al": 8, "Hf": 7, "La": 22, "O": 59}, "density_g_per_cm3": 6.211, "youngs_modulus_gpa": 90.215, "mean_coordination": 6.027, "mean_bond_length_angstrom": 2.301, "formation_energy_ev_per_atom": -3.635, "bulk_modulus_gpa": 81.096, "shear_modulus_gpa": 34.313, "failures": [], "structure_from_the_learned_potential": {"cubic_cell_side_angstrom": 11.349, "positions_angstrom": {"Al": [[10.946, 1.437, 10.083], [5.335, 10.774, 7.904], [3.835, 6.639, 1.475], [1.685, 8.575, 0.57], [10.407, 4.518, 7.339], [0.924, 1.932, 7.253], [11.309, 6.416, 5.21], [7.99, 1.653, 2.131]], "Hf": [[8.97, 10.601, 7.986], [2.993, 0.402, 5.874], [9.523, 4.786, 10.133], [8.459, 6.491, 4.503], [6.472, 7.837, 6.676], [6.775, 8.21, 1.702], [4.967, 5.885, 4.48]], "La": [[2.333, 3.742, 4.803], [9.552, 10.298, 0.399], [4.022, 9.126, 3.54], [10.879, 7.107, 2.061], [5.556, 5.244, 10.105], [1.687, 5.368, 10.312], [0.359, 9.758, 5.558], [1.436, 0.014, 2.27], [9.801, 1.748, 4.851], [10.777, 7.78, 8.874], [8.551, 9.968, 3.99], [7.275, 4.736, 1.787], [4.758, 10.729, 0.155], [7.07, 4.186, 7.152], [3.94, 2.728, 1.619], [5.905, 1.773, 4.488], [7.342, 1.785, 10.054], [11.277, 3.274, 1.436], [3.106, 7.231, 7.325], [7.23, 8.207, 9.736], [1.803, 10.278, 9.071], [3.597, 2.389, 9.27]], "O": [[9.224, 11.18, 6.073], [2.473, 9.949, 6.926], [8.173, 0.828, 0.639], [11.193, 5.31, 8.706], [0.006, 0.655, 0.274], [3.784, 0.278, 1.941], [8.912, 6.581, 9.578], [9.337, 2.712, 2.53], [10.572, 3.055, 10.54], [4.86, 4.015, 3.813], [9.182, 9.421, 9.756], [6.253, 9.615, 3.077], [9.513, 0.737, 9.327], [6.278, 6.442, 8.154], [2.401, 3.28, 11.147], [4.977, 0.12, 6.301], [7.727, 2.786, 5.524], [4.679, 8.207, 1.304], [1.673, 2.578, 2.686], [9.836, 5.599, 6.012], [11.342, 3.256, 6.588], [10.706, 11.085, 3.573], [5.333, 9.0, 7.954], [3.654, 6.69, 3.218], [3.518, 5.278, 9.025], [8.838, 8.539, 2.011], [10.768, 5.405, 0.336], [6.805, 5.872, 5.617], [7.69, 8.209, 5.086], [10.276, 7.665, 4.406], [1.79, 7.829, 9.15], [9.04, 3.885, 8.261], [3.628, 5.357, 5.89], [3.582, 1.715, 4.494], [2.55, 9.941, 11.266], [6.938, 9.594, 0.221], [6.965, 11.276, 8.479], [7.772, 4.07, 10.878], [5.039, 1.732, 11.056], [0.675, 5.366, 4.026], [6.885, 6.694, 0.294], [0.781, 0.746, 5.986], [4.563, 5.132, 0.905], [2.284, 6.895, 0.665], [11.347, 8.499, 11.34], [2.37, 10.556, 4.366], [4.811, 7.82, 5.476], [10.969, 9.881, 7.812], [5.782, 3.227, 8.791], [1.463, 8.94, 2.294], [2.653, 2.226, 7.004], [7.873, 0.75, 3.627], [0.904, 7.327, 6.351], [0.924, 1.376, 8.913], [9.143, 5.635, 2.864], [8.074, 8.792, 7.537], [6.633, 6.577, 3.149], [6.463, 2.534, 2.187], [4.059, 11.332, 9.047]]}}, "structure_relaxed_by_dft": {"cubic_cell_side_angstrom": 11.347, "positions_angstrom": {"Al": [[10.995, 1.479, 10.191], [5.348, 10.784, 7.906], [3.823, 6.62, 1.468], [1.712, 8.553, 0.47], [10.528, 4.473, 7.345], [0.971, 1.962, 7.246], [11.274, 6.357, 5.171], [7.929, 1.65, 2.237]], "Hf": [[8.969, 10.571, 8.027], [2.971, 0.36, 5.857], [9.595, 4.698, 10.151], [8.433, 6.48, 4.44], [6.437, 7.874, 6.621], [6.752, 8.216, 1.651], [4.928, 5.923, 4.503]], "La": [[2.367, 3.719, 4.82], [9.535, 10.327, 0.31], [3.953, 9.147, 3.442], [10.849, 7.308, 1.992], [5.485, 5.22, 10.081], [1.706, 5.248, 10.37], [0.332, 9.727, 5.578], [1.326, 0.098, 2.273], [9.746, 1.735, 4.979], [10.775, 7.699, 8.853], [8.48, 10.006, 3.968], [7.186, 4.749, 1.753], [4.779, 10.713, 0.105], [7.345, 4.394, 7.306], [3.954, 2.66, 1.619], [5.887, 1.917, 4.658], [7.388, 1.781, 10.087], [11.078, 3.79, 1.94], [3.087, 7.281, 7.36], [7.217, 8.13, 9.667], [1.724, 10.349, 9.105], [3.728, 2.354, 9.199]], "O": [[9.214, 11.137, 6.104], [2.45, 9.949, 6.945], [8.153, 0.817, 0.753], [11.3, 5.24, 8.725], [0.158, 0.336, 0.088], [3.676, 0.256, 1.859], [8.811, 6.337, 9.295], [9.295, 2.672, 2.695], [10.659, 3.046, 10.88], [4.78, 4.042, 3.846], [9.168, 9.306, 9.717], [6.201, 9.624, 3.002], [9.546, 0.688, 9.448], [6.148, 6.484, 8.102], [2.688, 3.259, 11.029], [4.968, 0.148, 6.313], [7.75, 2.863, 5.687], [4.677, 8.167, 1.252], [1.564, 2.656, 2.668], [9.831, 5.545, 6.044], [0.14, 3.306, 6.48], [10.645, 11.062, 3.577], [5.333, 9.017, 7.94], [3.634, 6.702, 3.202], [3.493, 5.387, 9.021], [8.811, 8.581, 1.995], [10.731, 5.591, 0.272], [6.805, 5.879, 5.599], [7.698, 8.203, 5.047], [10.261, 7.616, 4.375], [1.73, 7.863, 9.147], [9.292, 3.646, 8.316], [3.56, 5.422, 5.876], [3.554, 1.662, 4.437], [2.673, 9.806, 11.113], [6.913, 9.554, 0.14], [6.976, 11.263, 8.512], [7.827, 4.037, 10.893], [5.162, 1.714, 11.042], [0.584, 5.272, 3.949], [6.895, 6.683, 0.252], [0.782, 0.733, 6.025], [4.61, 5.132, 0.941], [2.267, 6.853, 0.656], [11.346, 8.521, 11.287], [2.306, 10.517, 4.357], [4.792, 7.874, 5.417], [10.948, 9.838, 7.826], [5.887, 3.282, 8.732], [1.459, 8.969, 2.192], [2.703, 2.192, 6.971], [7.759, 0.792, 3.762], [0.871, 7.276, 6.314], [0.9, 1.519, 8.924], [9.168, 5.568, 2.812], [8.035, 8.82, 7.489], [6.655, 6.585, 3.131], [6.427, 2.566, 2.264], [4.072, 11.338, 9.039]]}}, "run_times": ["melt and quench on the learned potential PET-MAD-S 1.6 (with VASP's single points, to correct its pressure), 6 runs (96 to 101 atoms): 5,032 to 9,600 s each on 4 vCPUs (AMD EPYC, Intel Xeon).", "r²SCAN+rVV10 relaxation in VASP, 6 runs (96 to 101 atoms): 751 to 2,439 s each on 16 vCPUs (AMD EPYC, Intel Xeon).", "r²SCAN response to a field in VASP, 4 runs (96 to 101 atoms): 2,713 to 3,928 s each on 16 vCPUs (AMD EPYC).", "r²SCAN+rVV10 force constants in VASP, 4 runs (96 to 101 atoms): 1,055 to 1,913 s each on 16 vCPUs (AMD EPYC, Intel Xeon).", "r²SCAN+rVV10 elastic constants in VASP, with no result: 2,189 s on 16 vCPUs (AMD EPYC).", "HSE06 levels in VASP, 4 runs (96 to 101 atoms): 355 to 635 s each on 16 vCPUs (AMD EPYC).", "r²SCAN optical spectrum in VASP, 4 runs (96 to 101 atoms): 1,140 to 1,448 s each on 16 vCPUs (AMD EPYC, Intel Xeon).", "r²SCAN+rVV10 elastic constants in VASP, 5 runs (96 to 101 atoms): 1,337 to 2,913 s each on 16 vCPUs (AMD EPYC, Intel Xeon)."]}